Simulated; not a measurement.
{"formula": "Np2O2BrCl", "space_group": "P4mm", "property": "magnetic ground state among collinear orders", "method": {"name": "r²SCAN", "program": "dft", "known_error": "On compounds of Ce, Yb and the actinides in our tests, it told rightly whether a magnet has a net moment or is an antiferromagnet in 29 of 41, and gave moments to 30 of 43 that have no magnetic order."}, "notes": ["The moments are spins alone, and a site's is that within a sphere whose radius is about 0.4 of its atom's shortest bond.", "A label such as Np1 counts that element's sites, in the structure's order.", "The values with spin–orbit coupling rest on a further run, with no atom moved and the spins started along c. All the others leave it out. A small change in an actinide's spin doesn't show that the coupling matters little.", "A partly filled 5f shell has several states in r²SCAN, and a calculation can end in one that is up to 0.1 eV per atom above the lowest, with another gap and another ranking of the magnetic orders.", "The moments on neptunium are the spins alone, without the orbital moment, which opposes the spin and is usually as large or larger. The real moments on neptunium, and their order, may be quite different, or they may vanish.", "r²SCAN puts the filled 5f levels of neptunium too high and the empty ones too low, so the real gap may be much wider than r²SCAN's, as it was by 1.5 to 2 eV in our tests of three dioxides."], "caution": "Some of these results are doubtful; see the notes after them.", "structure": {"cell": {"a": 4.029, "c": 7.241}, "sites": [["Np", "1a", 0, 0, 0], ["Np", "1b", 0.5, 0.5, 0.339], ["O", "2c", 0.5, 0, 0.1715], ["Br", "1a", 0, 0, 0.5447], ["Cl", "1b", 0.5, 0.5, 0.8224]], "relaxed_in": "r²SCAN", "starting_structure": "a calculated one from the Open Quantum Materials Database"}, "values": {"magnetic_order": "ferromagnetic", "kind_of_order_is_decided_in_this_method": false, "net_moment_μB_per_formula_unit": 8.0, "magnetisation_T": 0.79, "site_moments_μB": {"Np1": 3.38, "Np2": 3.35}, "with_spin_orbit": {"sizes_of_spin_moments_μB": {"Np": 3.23}, "net_spin_moment_μB_per_formula_unit": 7.76}, "without_it_on_the_same_k_points": {"sizes_of_spin_moments_μB": {"Np": 3.37}, "net_spin_moment_μB_per_formula_unit": 8.0}, "list_of_orders_from_another_structure_or_filling": [{"order": "spins opposed in half of the Np1–Np2 pairs at 3.69 Å, all of the Np1–Np1 pairs at 5.77 Å, none at 7.00 Å and none of the Np2–Np2 pairs at 7.00 Å", "energy_meV_per_magnetic_atom": -445}, {"order": "spins opposed in half of the Np1–Np2 pairs at 3.69 Å, all of the Np1–Np1 pairs at 5.77 Å, all at 7.00 Å and all of the Np2–Np2 pairs at 7.00 Å", "energy_meV_per_magnetic_atom": -444}, {"order": "spins opposed in half of the Np1–Np2 pairs at 3.69 Å, none of the Np1–Np1 pairs at 5.77 Å, all at 7.00 Å and none of the Np2–Np2 pairs at 7.00 Å", "energy_meV_per_magnetic_atom": -353}, {"order": "parallel spins", "energy_meV_per_magnetic_atom": 0}]}, "ground_state": {"method": "r²SCAN", "program": "dft", "energy_above_hull_meV_per_atom": 0}, "notes_on_the_results": {"notes": ["By their coarse meshes of k-points, the list's energies can be several meV off.", "The magnetic order is undecided, since an order that lay near or below parallel spins in rougher runs has no final run on this structure. The values are for the lowest that has one.", "This is the lowest state found from 17 collinear starts. The list's distances and energies, per Np, are from rougher runs with fewer k-points, on the structure to which parallel spins first relaxed. With the two compared states relaxed and with the full k-points, the best other state (spins opposed in all of the Np1–Np2 pairs at 3.69 Å, none of Np1–Np1 at 5.77 Å, none at 7.00 Å and none of Np2–Np2 at 7.00 Å) lies 3.9 meV per Np higher. The gap depends on the magnetic order: on the k-points of the final runs in r²SCAN, an order with opposed spins at +3.9 meV per Np has a gap about 0.3 eV wider than the given order's. The list leaves out further states, from −353 up. In the list, the state at 0 is a metal.", "Parallel spins gain 488 meV per Np on leaving the crystal's symmetry, under which the electrons share a degenerate level's orbitals equally. That comes from filling some of those orbitals rather than others, together with the distortion, and mostly from the filling if the atoms hardly move.", "Spin–orbit coupling, which the search of orders leaves out, splits an f shell's levels by itself, so the real crystal may gain nothing by distorting.", "A distortion to a lower symmetry strains the crystal by up to 0.2% and shifts atoms by up to 0.03 Å, which is averaged out in the structure that is given. Before that averaging, Np1 has 4 O (1 at 2.32, 2 at 2.37 and 1 at 2.41 Å); Np2 has 4 O (1 at 2.30, 2 at 2.35 and 1 at 2.40 Å).", "Another order, which lay 242 meV per Np below parallel spins in the rougher runs, has no final run on this state's structure. So their lead may be smaller.", "The list is from before parallel spins gained 488 meV per Np, so its differences hold much of that gain, and aren't couplings of the spins."]}}